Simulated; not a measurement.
{"formula": "Ca4As2O", "space_group": "I4/mmm", "property": "Bader charges", "method": {"name": "r²SCAN, with Bader's analysis of the density", "program": "our DFT code", "known_error": "In our tests on over 100 crystals, our DFT code's and VASP's mean charges of an element differed by 0.01 e in the median, and by about 0.3 e at most, in perchlorates, where our DFT code's match a calculation with all the electrons."}, "notes": ["Sites are numbered by element in the order of the structure's list, and are given only where an element's atoms differ by 0.05 e or more.", "A Bader charge is not an oxidation state: in a salt it's usually smaller, and in an alloy it also counts how the atoms share the space.", "Our own script averages the atoms' charges, and gives any maximum of the density on a bond between two like atoms of a non-metal or metalloid to those atoms.", "The remaining notes are on the crystal's structure and ground state.", "The gap in r²SCAN is typically 20 to 30% too narrow, by our tests."], "structure": {"cell": {"a": 4.535, "c": 15.385}, "sites": [["Ca", "4c", 0, 0.5, 0], ["Ca", "4e", 0, 0, 0.1713], ["As", "4e", 0, 0, 0.363], ["O", "2a", 0, 0, 0]], "relaxed_in": "r²SCAN", "starting_structure": "a calculated one from the Materials Project"}, "values": {"mean_charges_e": {"Ca": 1.43, "As": -2.1, "O": -1.53}, "charges_of_unlike_sites_e": {"Ca1": 1.41, "Ca2": 1.46}, "mean_basin_volumes_Å3": {"Ca": 14.0, "As": 43.6, "O": 15.1}}, "ground_state": {"method": "r²SCAN", "program": "our DFT code", "energy_above_hull_meV_per_atom": 0, "magnetic_order": "none"}, "run_times": {"this_property": ["Our DFT code, r²SCAN single point with Bader charges (7 atoms, 243 k-points): 8 s on 4 vCPUs (AMD EPYC)."]}}